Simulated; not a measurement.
{"formula": "MgCoSn2V3(PO4)6", "space_group": "P1", "property": "effective masses", "method": {"name": "r²SCAN+U without spin–orbit coupling or phonons, as the bare bands' conductivity masses, averaged over each edge's carriers at 300 K", "program": "The DFT code and BoltzTraP2 26.3.1"}, "notes": ["A carrier's mass is the harmonic mean over directions.", "The distance to the next band is the least at one k-point, among the states within 0.1 eV of the edge.", "A density-of-states mass is that of one band with both spins which would hold as many carriers.", "The moments are held in their order, which a real crystal may have lost at 300 K. Another order, even of nearly the same energy, can halve or double a heavy mass.", "Values are capped at 50 mₑ. A heavier mass is only rough, and the interpolation's noise can make it far too light.", "These masses can depend strongly on the U, and with the same U two codes differed by a quarter in one of our tests. Real carriers in such a crystal may hop as small polarons, which are left out.", "Coordinates of k are in the reciprocal axes of the conventional cell.", "The remaining notes are on the crystal's structure and ground state.", "In our tests on oxides, the gap in r²SCAN with a U missed measured ones by 0.5 eV on average, and was about as often too wide as too narrow.", "r²SCAN+U can choose the wrong magnetic order, or give one to a crystal that really has none."], "caution": "Some of these results are doubtful; see the notes after them.", "structure": {"cell": {"a": 8.307, "b": 8.321, "c": 9.072, "alpha": 63.18, "beta": 64.81, "gamma": 60.46}, "sites": [["Mg", "1a", 0.0073, 0.0119, -0.0039], ["Co", "1a", 0.7571, 0.097, 0.6848], ["Sn", "1a", 0.4598, 0.7652, 0.6461], ["Sn", "1a", 0.8967, 0.2412, 0.2878], ["V", "1a", 0.0771, 0.4126, 0.7454], ["V", "1a", 0.2807, 0.5939, 0.1485], ["V", "1a", 0.5779, 0.8954, 0.2462], ["P", "1a", 0.1819, 0.2082, 0.4639], ["P", "1a", 0.3805, 0.0019, 0.9481], ["P", "1a", 0.4531, 0.5075, 0.4597], ["P", "1a", 0.6631, 0.2954, 0.9513], ["P", "1a", 0.8958, 0.7995, 0.4317], ["P", "1a", 0.9578, 0.7102, 0.9634], ["O", "1a", 0.0219, 0.8003, 0.2474], ["O", "1a", 0.1506, 0.616, 0.0142], ["O", "1a", 0.1938, 0.2154, 0.6226], ["O", "1a", 0.2057, 0.1923, 0.9183], ["O", "1a", 0.2313, 0.3622, 0.3002], ["O", "1a", 0.295, 0.5039, 0.6214], ["O", "1a", 0.2958, 0.8509, 0.9845], ["O", "1a", 0.3278, 0.0072, 0.4391], ["O", "1a", 0.3847, 0.5804, 0.2986], ["O", "1a", 0.4127, 0.9713, 0.1144], ["O", "1a", 0.5205, 0.4712, 0.0157], ["O", "1a", 0.5333, 0.6541, 0.4344], ["O", "1a", 0.5566, 0.9811, 0.7988], ["O", "1a", 0.6086, 0.2991, 0.8104], ["O", "1a", 0.6204, 0.3082, 0.4665], ["O", "1a", 0.6876, 0.1032, 0.1026], ["O", "1a", 0.6867, 0.861, 0.4284], ["O", "1a", 0.7963, 0.7109, 0.1293], ["O", "1a", 0.8669, 0.2966, 0.8901], ["O", "1a", 0.9018, 0.9557, 0.4753], ["O", "1a", 0.9456, 0.603, 0.5641], ["O", "1a", 0.9481, 0.9184, 0.8499], ["O", "1a", 0.9594, 0.5948, 0.874], ["O", "1a", 0.9765, 0.2248, 0.4896]], "relaxed_in": "r²SCAN+U (U = 2.3 eV on Co and 1 eV on V)", "starting_structure": "a calculated one from the Materials Project"}, "values": {"electron_mass_mₑ": "over 50", "electron_masses_by_direction_mₑ": {"at 6° from c": "over 50", "at 3° from [1−10]": "over 50", "at 3° from [11−1]": "over 50"}, "electron_density_of_states_mass_mₑ": 13, "effective_density_of_conduction_states_at_300_K_per_cm3": 1.1e+21, "conduction_bottom_at": "near k = (0.43, 0, 0.39)", "distance_to_the_next_conduction_band_of_its_spin_eV": 0.04, "distance_to_the_conduction_bottom_of_the_other_spin_eV": 0.92, "hole_mass_mₑ": "over 50", "hole_masses_by_direction_mₑ": {"at 14° from [10−1]": 36, "at 10° from [101]": "over 50", "at 8° from the normal to the ac plane": "over 50"}, "hole_density_of_states_mass_mₑ": 13, "effective_density_of_valence_states_at_300_K_per_cm3": 1.1e+21, "valence_top_at": "near k = (0.4, 0.28, 0.31)", "distance_to_the_next_valence_band_of_its_spin_eV": 0.02, "distance_to_the_valence_top_of_the_other_spin_eV": 1.21}, "ground_state": {"method": "r²SCAN+U", "program": "dft", "energy_above_hull_meV_per_atom": 55, "magnetic_order": "ferromagnetic", "kind_of_order_is_decided_in_this_method": false}, "notes_on_the_results": {"notes": ["Electrons, whose edge lies at a point near k = (0.43, 0, 0.39): 81 mₑ at 6° from c, 110 at 3° from [1−10] and 290 at 3° from [11−1], with a harmonic mean of 120. Their density-of-states mass, that of one band with both spins which would hold as many carriers as all their valleys do, is 12.6 mₑ. At the edge's own wavevector, the next band of its spin lies 0.10 eV higher. Among the states within 0.1 eV of the edge, that vertical distance falls to about 0.04 eV. The other spin's edge lies about 0.92 eV higher.", "The valence band comes within 0.02 eV of its top at a point near k = (0.43, 0, 0.39) too.", "Holes, whose edge lies at a point near k = (0.4, 0.28, 0.31): 35.9 mₑ at 14° from [10−1], 67 at 10° from [101] and 210 at 8° from the normal to the ac plane, with a harmonic mean of 63. Their band comes within 0.02 eV of that edge at a point near k = (0.43, 0, 0.39), where the gap counts as direct. Their density-of-states mass, that of one band with both spins which would hold as many carriers as all their valleys do, is 12.6 mₑ. At the edge's own wavevector, the next band of its spin lies 0.07 eV lower. Among the states within 0.1 eV of the edge, that vertical distance falls to about 0.02 eV. The other spin's edge lies about 1.21 eV lower.", "The gap of these bands, 0.50 eV, is well under HSE06's, 1.74, but HSE06 can overstate the gaps of such compounds, so either may be the nearer.", "The real crystal may be a metal, without these band edges.", "A check of the slopes at some points suggests that the interpolation makes the holes about 8% too heavy.", "The remaining notes are on the crystal's structure and ground state.", "Started from a learned potential's guess instead, DFT relaxes the crystal into another form, with space group P1 and 12.85 Å³ per atom, which is 4 meV per atom lower.", "The magnetic order is undecided, since the lowest states are too close to rank with confidence."], "on_the_method": {"known_error": "We have no test on magnets or on bands as narrow as its electrons' and holes', whose masses depend strongly on the functional and the U, and whose real carriers often hop as small polarons."}}, "run_times": {"this_property": ["r²SCAN+U single point with band energies, 5 runs (37 atoms, 96 k-points, spin-polarised): from 77 s (bands at 1 k-point) to 16 min (bands at 320 k-points) on 16 vCPUs, summing to 33 min.", "BoltzTraP2, band interpolation and Boltzmann transport (37 atoms, 6 bands, 63 irreducible k-points): 4 s on 4 vCPUs (AMD EPYC).", "Together these used 8.8 vCPU-hours."]}}